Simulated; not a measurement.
{"formula": "Sr2CuGe2O7", "space_group": "P-42_1m", "property": "altermagnetism and spin splitting", "method": {"name": "r²SCAN", "program": "dft", "known_error": "Its classing of a given order agreed with a second analysis for all 137 antiferromagnets in our tests, and r²SCAN overstated the largest splitting by 40% in the one metal that we set against photoemission (Yang et al., arXiv:2405.12575)."}, "notes": ["A mean splitting is over a k-mesh with points where symmetry allows no splitting, which in our tests made it typically 5% too low, and can hide most of a small one.", "The remaining notes are on the crystal's structure and ground state.", "r²SCAN can choose the wrong magnetic order, or give one to a crystal that really has none."], "caution": "The crystal's structure or ground state is in some doubt; see the notes after the results.", "values": {"is_altermagnet": true, "largest_spin_moment_within_a_sphere_μB": 0.69, "wave_type": "g", "mean_splitting_in_the_top_1_eV_of_filled_states_eV": 0.003, "mean_splitting_in_the_bottom_1_eV_of_empty_states_eV": 0.0, "largest_splitting_in_those_filled_states_eV": 0.027, "is_clearly_below_other_sorts_of_order": false, "best_other_order_less_best_altermagnet_meV_per_magnetic_atom": null}, "structure": {"cell": {"a": 8.295, "c": 5.209}, "sites": [["Sr", "4e", 0.1652, 0.6652, 0.4906], ["Cu", "2a", 0, 0, 0], ["Ge", "4e", 0.3595, 0.8595, 0.033], ["O", "2c", 0, 0.5, 0.8281], ["O", "4e", 0.3656, 0.8656, 0.7025], ["O", "8f", 0.0852, 0.1809, 0.8131]], "relaxed_in": "r²SCAN", "starting_structure": "a calculated one from the Materials Project"}, "ground_state": {"method": "r²SCAN", "program": "dft", "energy_above_hull_meV_per_atom": 49, "magnetic_order": "antiferromagnetic"}, "notes_on_the_results": {"notes": ["In the calculated order, spins are parallel out to 5.21 Å, and opposed in all of the Cu–Cu pairs at 5.87 Å and in all at 7.84 Å. The real crystal's pattern can be another.", "It is an altermagnet, of g-wave type. No translation or inversion takes one spin's atoms to the other's, but a twofold screw rotation does. So the two spins' bands are split, with a sign that changes across four surfaces through Γ. Of the orders that were searched, the best that isn't an altermagnet came out no higher than it. That compares the best order of each sort on the structure and k-points of the search's rougher runs, and so leaves out what each gains by relaxing. Some planes of its magnetic atoms lie 5.9 Å apart, and with the spins reversed in every other period across those it would be no altermagnet. With no atom moved, that order lies 0.6 meV per Cu higher.", "The splittings leave out spin–orbit coupling, and are between each band and the same band of the other spin at its k-point. The largest splitting found in the top 1 eV of the filled states is 0.027 eV, between −0.63 and −0.61 eV from the valence top, at a point near k = (0.33, 0.17, 0). Bands are paired in order of energy, which understates a splitting where they cross. Here k is in the reciprocal axes of the conventional cell.", "The remaining notes are on the crystal's structure and ground state.", "Without a U, the gap in r²SCAN of a compound with moments on an open d shell can be several times too narrow."]}, "run_times": {"this_property": ["r²SCAN single point (24 atoms, 24 k-points, spin-polarised): 28 s on 4 vCPUs (AMD EPYC).", "r²SCAN single point (48 atoms, 12 k-points, spin-polarised): 22 s on 16 vCPUs (AMD EPYC).", "Together these used 7.7 vCPU-minutes."]}}